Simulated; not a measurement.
{"fragment": "AlCl4", "formula": "AlCl4", "face": "RuAl(100)", "about": "Part of a network of reactions for the thermal atomic layer deposition of RuAl on itself. The slab was cut from the crystal at rev-vdW-DF2's lattice (a = 2.993 Å), and is 8.8 Å thick, with its lowest 57% of atoms held and Al outermost. In rev-vdW-DF2 it had the lowest surface energy of 8 endings of 5 low-index faces that aren't polar, each in its smallest cell, at chemical potentials midway between those of the film's equilibria with its two neighbouring solids. In rev-vdW-DF2's tests of this slab with Cl, CO and an adatom, a finer k-mesh than the energies' moved an energy of adsorption by up to 0.02 eV (0.9%), a wider cell (where the site was the same) by 0.02 eV (0.9%), and more held layers by 0.02 eV (1.2%), where the percentages are of those energies' mean size.", "method": "Plane-wave PAW DFT. rev-vdW-DF2 made the structures and vibrations, from starts that learned potentials proposed, and r²SCAN+rVV10, optB88-vdW and RPBE are single points on those structures. optB88-vdW is close kin to rev-vdW-DF2, so their agreement shows little, and RPBE has no dispersion, so it binds large fragments too weakly. A star marks what is adsorbed. Each fragment is alone in its cell on a clean face, where a film that grows is crowded and rough. Energies are electronic, with no zero-point energy unless they say so. The slab is Al48Ru36, with its lowest 48 atoms held, in a cell of 1.07 nm² by 27.5 Å, with a dipole correction. Its k-mesh is 2×2 shifted for structures and 3×3 for energies, which are extrapolated from a Gaussian smearing of 0.2 eV. Each energy had a search for lower electronic states. rev-vdW-DF2's also tested for a magnet, and the other methods have spin only where it found one. Free molecules and solids were relaxed in rev-vdW-DF2 too, in cells and meshes of their own, and each method has one cutoff for them and the slab. Atoms count as bonded within 1.22 times the sum of their covalent radii plus 0.1 Å, and hollows of different stacking aren't told apart. Wavenumbers are with the slab held still, so by the reduced mass the stretch of a bond to one of its atoms is too low, by up to about half where that atom is much the lighter.", "search": "The learned potential PET-MAD relaxed 112 starts, which were made by docking it at random sites. It then tried 96 changes to the lowest. Another learned potential relaxed 144 more starts. DFT relaxed 2 of the proposed structures.", "known_errors": ["Against 9 binding energies of H, O and small molecules on Ru, Rh and Ir, derived from measurements, the mean absolute error was 0.33 eV (29% of the mean size) in rev-vdW-DF2, 0.49 (43%) in r²SCAN+rVV10, 0.33 (29%) in optB88-vdW and 0.29 (25%) in RPBE. In rev-vdW-DF2, all of them were too strong. RPBE's error is mostly that of NH₃ and two alkanes, which it binds too weakly or not at all. In rev-vdW-DF2, 7 differences between them of over 0.2 eV (0.61 on average) were 25% off, and 100% had the right sign. So rev-vdW-DF2 missed our pass mark (0.2 eV and 25%, with differences under 50% off and 85% right in sign). Trends between faces are barely tested. No measured case had a halogen, a precursor or a large ligand, or was on Mo or a compound.", "In all 26 whole reactions that were checked against tabulated enthalpies (of metal halides, carbonyls and RuO₄), all four methods put the way from the gaseous precursor to the film too far uphill, by a mean 1.6 to 1.9 eV a molecule (47% to 57% of the mean size). Their spread doesn't show this error, and how it's shared among the steps is unknown.", "A random 75 early fragments were searched again, about three times as hard and from another seed. In rev-vdW-DF2 that found a state over 0.1 eV lower (3% of a mean formation energy) in 6 of them, by at most 0.8 eV. The larger ones among them had had about 50 to 65 starts on PET-MAD, where later ones have 112."], "first_starts_that_became_something_else_on_PET-MAD": {"AlCl3* + Cl*": 17, "AlCl2* + 2 Cl*": 1}, "formation_energy_eV": {"reaction": "Al(solid) + 4 HCl(g) → AlCl4* + 2 H2(g)", "rev-vdW-DF2": -7.52, "r²SCAN+rVV10": -7.83, "optB88-vdW": -7.9, "RPBE": -6.1, "range": "1.80 eV, 25% of their mean size (0.38 eV without RPBE)", "signs": "agree"}, "in_rev-vdW-DF2": {"bonded": "Al to 4 Al and 1 Ru; Cl to 1 Al (×4)", "bonds_to_the_slab_Å": {"Al1–Ru(s)": [2.57], "Al1–Al(s)": [2.81, 2.81, 2.81, 2.81], "Cl2–Al(s)": [2.36], "Cl3–Al(s)": [2.36], "Cl4–Al(s)": [2.36], "Cl5–Al(s)": [2.36]}, "own_bonds_Å": {"Al1–Cl2": 2.39, "Al1–Cl3": 2.39, "Al1–Cl4": 2.39, "Al1–Cl5": 2.38}, "bader_charge_e": -1.36, "bader_charges_e": {"Al1": 2.11, "Cl2": -0.87, "Cl3": -0.87, "Cl4": -0.87, "Cl5": -0.87}, "work_function_eV": {"clean": 3.36, "with_it": 4.28}, "d_band_centre_of_the_bonded_atoms_when_clean_eV": -1.24, "largest_move_of_a_slab_atom_Å": 0.49, "poses_and_their_eV_above_it_on_the_structures_mesh": [["Al to 4 Al and 1 Ru; Cl to 1 Al (×4)", 0.0], ["Cl to 1 Al (×3)", 0.68]], "structure_Å": "Al1 0.00 0.00 1.80; Cl2 0.45 -2.23 2.52; Cl3 -2.23 -0.45 2.52; Cl4 2.23 0.45 2.52; Cl5 -0.45 2.23 2.52; Ru(s) 0.00 0.00 -0.77; Al(s) 0.45 -2.24 0.16; Al(s) -0.45 2.24 0.16; Al(s) 2.24 0.45 0.16; Al(s) -2.24 -0.45 0.16"}, "run_times": ["a search for a fragment's poses with the learned potential PET-MAD (89 atoms): 515 s on 16 vCPUs (AMD EPYC).", "relaxations with a learned potential, and not DFT (89 atoms): 18 s on one shared H100.", "rev-vdW-DF2 relaxation of a slab, 3 runs (84 to 89 atoms): 28 to 76 s each on 16 vCPUs (AMD EPYC).", "rev-vdW-DF2 single point on a slab, with a search for lower electronic states, 3 runs (84 to 89 atoms): 16 to 335 s each on 16 vCPUs (AMD EPYC).", "r²SCAN+rVV10 single point on a slab, with a search for lower electronic states, 2 runs (84 to 89 atoms): 105 to 132 s each on 16 vCPUs (AMD EPYC).", "optB88-vdW single point on a slab, with a search for lower electronic states, 2 runs (84 to 89 atoms): 30 to 66 s each on 16 vCPUs (AMD EPYC).", "RPBE single point on a slab, with a search for lower electronic states, 2 runs (84 to 89 atoms): 25 to 40 s each on 16 vCPUs (AMD EPYC).", "rev-vdW-DF2 force constants of an adsorbate by finite differences in the DFT code (89 atoms): 356 s on 16 vCPUs (AMD EPYC)."]}